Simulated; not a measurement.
{"formula": "Sr3AlSbO7", "space_group": "I4mm", "property": "orbital make-up of the electronic states", "method": {"name": "r²SCAN, with Löwdin's projections of the states", "program": "our DFT code", "known_error": "In our tests on 61 crystals, our DFT code and VASP agreed within 0.05 eV on a centre and 1 point on a share nine times in ten, but another choice of orbitals often changes a share by 10 to 60% of itself, and typically moves a centre by 0.1 eV, or by 0.3 for an early metal's d and 0.7 for a metal's p."}, "notes": ["Our DFT code projects the states on free atoms' orbitals, made orthogonal by Löwdin's method, and our own script averages over energy, so counts and shares are approximate.", "A shell's centre is the mean energy of the middle 80% of its filled states, over all its element's atoms, and its marks are the means around their 10% and 90% points. Its count includes its share of the bonds, so a formally empty shell has one too.", "What a shell has below the lowest energy that is counted, as in the 2s bands of N, O and F, is left out, so its count can be short.", "Energies are from the valence-band top, and states are counted down to −12 eV, or −17 for Sb 5s. A shell may have gaps between its marks, so its centre is a mean and needn't be a level. Weight in a distant band can pull a mark far out, and the centre too.", "The shares of the highest filled and the lowest empty state are means over any states that are degenerate with them. Those within 0.3 eV can differ, since a flatter band nearby can outweigh that state.", "The rest of the states lies in shells that aren't named, such as most elements' outer s, or in no orbital, as between the atoms. Most metals' empty p shells aren't projected on, so their neighbours' counts and shares take in part of that weight.", "The empty d shell of Sr is projected on for the shares, and not for the counts.", "The d shell of Sr is wide enough to take in part of the neighbours' states, so its weight in the filled states can be too high.", "These states are calculated without spin–orbit coupling, which would split Sb 5p.", "The remaining notes are on the crystal's structure and ground state.", "The gap in r²SCAN is typically 20 to 30% too narrow, by our tests."], "structure": {"cell": {"a": 3.881, "c": 20.922}, "sites": [["Sr", "2a", 0, 0, 0], ["Sr", "2a", 0, 0, 0.1633], ["Sr", "2a", 0, 0, 0.3734], ["Al", "2a", 0, 0, 0.5749], ["Sb", "2a", 0, 0, 0.7774], ["O", "2a", 0, 0, 0.4859], ["O", "2a", 0, 0, 0.6859], ["O", "2a", 0, 0, 0.8732], ["O", "4b", 0, 0.5, 0.0837], ["O", "4b", 0, 0.5, 0.2829]], "relaxed_in": "r²SCAN", "starting_structure": "a calculated one, made by putting other elements into a structure from the Materials Project or the Crystallography Open Database and relaxing it with the learned potential PET-OMat"}, "values": {"filled_shells": {"Al 3p": {"electrons_per_atom": 0.7, "centre_eV": -3.65, "lower_mark_eV": -5.4, "upper_mark_eV": -2.2}, "Sb 5s": {"electrons_per_atom": 0.6, "centre_eV": -9.58, "lower_mark_eV": -11.4, "upper_mark_eV": -4.9}, "Sb 5p": {"electrons_per_atom": 1.0, "centre_eV": -6.41, "lower_mark_eV": -9.2, "upper_mark_eV": -3.8}, "O 2p": {"electrons_per_atom": 5.2, "centre_eV": -2.83, "lower_mark_eV": -5.8, "upper_mark_eV": -1.0}}, "shares_within_0.3_eV_of_the_valence_band_top_percent": {"O 2p": 95, "Sr 4d": 4, "the rest": 1}, "shares_within_0.3_eV_of_the_conduction_band_bottom_percent": {"Sb 5s": 38, "O 2p": 33, "Sr 4d": 2, "Al 3p": 1, "Sb 5p": 1, "the rest": 26}, "shares_of_the_highest_filled_state_percent": {"O 2p": 96, "Sr 4d": 3, "the rest": 1}, "shares_of_the_lowest_empty_state_percent": {"Sb 5s": 36, "O 2p": 30, "Sr 4d": 1, "Al 3p": 1, "the rest": 32}}, "ground_state": {"method": "r²SCAN", "program": "our DFT code", "energy_above_hull_meV_per_atom": 50, "magnetic_order": "none"}, "run_times": {"this_property": ["Our DFT code, r²SCAN single point with density of states, 2 runs (12 atoms, 7×7×7 k-mesh, 15×15×15 k-mesh for the density of states): 31 to 37 s each on 16 vCPUs (AMD EPYC).", "Of these, the runs added for the analysis of the shells (methods run: r²SCAN) used 8.3 vCPU-minutes.", "Of these, the runs added for the analysis of the band edges (methods run: r²SCAN) used 9.9 vCPU-minutes.", "A calculation may also rest on runs that weren't added for it."]}}